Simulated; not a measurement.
{"formula": "Nb2SiTe4", "space_group": "P2_1/c", "property": "point defect", "of": {"defect": "interstitial H"}, "method": {"name": "r²SCAN+rVV10 supercell at one k-point, searched from several starting structures in PBEsol, corrected for its size, and set against HSE06's band edges", "program": "VASP 6.6.1, with our DFT code for the band edges and the permittivity, and pydefect 0.10.1 for the correction"}, "notes": ["H₂ is taken as no richer than at 1000 K and 1 bar, and all else is at 0 K.", "Only its likeliest places were calculated, so a lower one may have been missed. Only the nearest neighbours are listed, so longer bonds may be left out."], "caution": "Some of these results are doubtful; see the notes after them.", "structure": {"cell": {"a": 6.36, "b": 7.924, "c": 15.003, "beta": 106.88}, "sites": [["Nb", "4e", 0.1466, 0.0367, 0.2497], ["Nb", "4e", 0.3536, 0.7124, 0.2501], ["Si", "4e", 0.2499, 0.1255, 0.7503], ["Te", "4e", 0.0631, 0.2347, 0.881], ["Te", "4e", 0.1156, 0.733, 0.8808], ["Te", "4e", 0.3845, 0.5176, 0.6188], ["Te", "4e", 0.4362, 0.017, 0.6193]], "relaxed_in": "r²SCAN+rVV10", "starting_structure": "a calculated one from the Materials Project"}, "values": {"host_band_gap_eV": 0.38, "stable_charges": [1, 0], "transition_levels": [{"charges": "+1/0", "above_valence_band_eV": 0.16, "below_conduction_band_eV": 0.22}], "formation_energy_with_fermi_level_at_valence_band_top_eV": {"+1": 1.31, "0": 1.47, "-1": 1.98}, "formation_energy_with_fermi_level_in_mid_gap_eV": 1.47, "growth_for_these_energies": {"favours_the_defect": "most", "chemical_potentials_from_elements_at_0_K_eV": {"H": -0.71}, "in_equilibrium_with": ["H₂ gas at 1000 K and 1 bar"]}, "unpaired_electrons": {"+1": 0, "0": 1}, "capture_of_a_carrier": {"charge_before": 1, "captures": "electron", "zero_phonon_line_eV": 0.22, "relaxation_energy_eV": 0.02, "mean_phonon_energy_meV": null, "huang_rhys_factor": null, "classical_barrier_to_nonradiative_capture_eV": null, "emission_peak_if_radiative_eV": 0.2, "emission_width_at_300_K_eV": 0.07}}, "ground_state": {"method": "r²SCAN+rVV10", "program": "our DFT code", "energy_above_hull_meV_per_atom": 0, "magnetic_order": "none"}, "notes_on_the_results": {"notes": ["Charges from +1 to −1 were calculated, in a supercell of 56 atoms whose images lie 10.2 Å apart. There, at one mean-value k-point, away from Γ, VASP relaxed 15 defect structures with PBEsol, and then, with r²SCAN+rVV10, the best at each charge that the defect held. A relaxation stops, often at its first step in the second functional, once it is predicted to gain under 4 meV more in the first or 8 meV in the second, and that gain is counted. One that runs out of steps may have up to 50 meV left. The size correction (after Kumagai and Oba) uses a static permittivity of 9 to 23 by axis, from our DFT code's perturbation theory with r²SCAN. That functional gives this crystal a direct gap of only 0.41 eV, so the permittivity is a rough one, from a coarse k-mesh that avoids the points of high symmetry.", "Aligned by the mean electrostatic potential, HSE06's valence-band top lies 0.13 eV below r²SCAN+rVV10's, and its conduction-band bottom 0.06 eV above r²SCAN+rVV10's, whose gap is 0.19 eV with the supercell's settings. These values leave out spin–orbit coupling, which hardly changes the ground state's gap. Unless it is said below, a deep level stays put while those edges move, so its depth changes by that edge's shift.", "No negative state was found to be stable in the gap (though the crossing (0/−1) lies only 0.13 eV inside the conduction band).", "At a charge of +1, it has 1 Si at 1.69 Å and 2 Nb at 1.90 to 1.96 Å. At a charge of 0, with one unpaired electron and 73% of the atoms' spin on eight Nb, it has 1 Si at 1.69 Å and 2 Nb at 1.90 to 1.97 Å.", "At a charge of −1 it or the atoms near it can rearrange, but the best such structure that was found misses being stable by 0.13 eV where it comes nearest: it has 1 Si at 1.64 Å and 2 Nb at 1.91 to 2.00 Å.", "At a charge of +1 the defect can capture an electron from the conduction-band bottom, which frees 0.22 eV. The atoms then move, by 0.4 amu^½ Å in mass-weighted distance, and give 0.02 eV to phonons, so the emission peaks at 0.20 eV. They relax too little within the cell for the phonons' energy to be told from noise, but by a classical estimate the band is 0.07 eV wide at half its height at 300 K. As it came, that energy is 108 meV, for a Huang–Rhys factor of 0.2, which is only for information. The two states' parabolas cross 0.52 eV up, which is the classical barrier to capture without light. Any error in HSE06's gap passes into these energies. With so little relaxation the barrier can't be told from noise either. In our tests in GaN, this method's emission peaks were 0.15 to 0.9 eV too low.", "The remaining notes are on the crystal's structure and ground state.", "The ground state's band edges weren't searched for again with spin–orbit coupling, so its gap with that may be too wide.", "In r²SCAN+rVV10, a gap as narrow as this crystal's is often half the real one, or less."], "on_the_method": {"known_error": "This sort of defect wasn't checked systematically, but donors' levels deeper than 0.1 eV were 0.4 eV from measured ones on average, and anion vacancies' 0.6 eV; formation energies were 0.5 eV off for Schottky and Frenkel pairs, nearly all in halides, and a like calculation of neutral oxygen vacancies was 0.8 eV off."}}, "run_times": {"this_property": ["Our DFT code, r²SCAN single point (28 atoms, 18 k-points): 20 s on 4 vCPUs (AMD EPYC).", "Our DFT code, r²SCAN single point (28 atoms, 60 k-points): 23 s on 16 vCPUs (AMD EPYC).", "Our DFT code, r²SCAN single point with band energies, 2 runs (28 atoms, 36 k-points): 29 s (bands at 26 k-points) and 50 s (bands at 92 k-points) on 16 vCPUs (AMD EPYC).", "Our DFT code, HSE06 single point with band energies, 3 runs (28 atoms, 16 k-points): from 5.5 min (bands at 3 k-points) to 8.8 min (bands at 9 k-points) on 32 vCPUs (AMD EPYC), summing to 23 min.", "Our DFT code, HSE06 single point (28 atoms, 16 k-points): 3.8 min on 32 vCPUs (AMD EPYC).", "Our DFT code, r²SCAN single point with band energies (28 atoms, 30 k-points, bands at 4 k-points): 14 s on 16 vCPUs (AMD EPYC).", "Our DFT code, r²SCAN DFPT permittivity and Born charges with their ground state (28 atoms, 18 k-points): 17 min on 16 vCPUs (AMD EPYC).", "Our DFT code, r²SCAN DFPT Γ-point phonons with their ground state (28 atoms, 18 k-points): 2.8 h on 16 vCPUs (AMD EPYC).", "pydefect, finite-size charge corrections, 16 runs: 3 to 4 s each on 4 vCPUs (AMD EPYC), summing to 52 s.", "Its runs, timed or not, include those on the perfect crystal, and any on an element, but not those behind its hull of competing phases."]}}